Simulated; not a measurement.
{"formula": "Cs4OsH6", "space_group": "Im-3m", "property": "band gap", "method": {"name": "HSE06, without phonons or spin–orbit coupling", "program": "dft", "known_error": "In our tests HSE06 closed several narrow gaps, of up to 0.3 eV, and an optical one of 0.75 eV. A zero can also be false where the real crystal has a lower symmetry."}, "notes": ["The remaining notes are on the crystal's structure and ground state.", "r²SCAN+rVV10 can give a metal moments that are too large, or that the real one lacks, and can choose the wrong order."], "caution": "Some of these results are doubtful; see the notes after them.", "structure": {"cell": {"a": 8.511}, "sites": [["Cs", "8c", 0.25, 0.25, 0.25], ["Os", "2a", 0, 0, 0], ["H", "12e", 0.2057, 0, 0]], "relaxed_in": "r²SCAN+rVV10", "starting_structure": "a calculated one, made by putting other elements into a structure from the Materials Project or the Crystallography Open Database and relaxing it with the learned potential PET-OMat"}, "values": {"band_gap_eV": 0.0}, "ground_state": {"method": "r²SCAN+rVV10", "program": "dft", "energy_above_hull_meV_per_atom": 146, "band_gap_eV": 0.0, "band_gap_with_spin_orbit_eV": 0.0, "magnetic_order": "ferromagnetic", "kind_of_order_is_decided_in_this_method": false}, "notes_on_the_results": {"notes": ["Neither spin has a gap at the Fermi level in HSE06.", "The moments change markedly in HSE06: one on Os is 0.02 μB, against 0.19 μB in r²SCAN+rVV10.", "HSE06's run for the gap ends with other moments than the ground state's: the net moment per formula unit goes from 0.48 to 0.03 μB.", "The remaining notes are on the crystal's structure and ground state.", "Another structure of this formula, one built by analogy with a form of Li₄OsH₆, in space group R-3c, lies 56 meV per atom below the crystal.", "The magnetic order is undecided, since the lowest states are too close to rank with confidence.", "A distortion to a lower symmetry strains the crystal by up to 1.0% and shifts atoms by up to 0.02 Å, which is averaged out in the structure that is given.", "Spin–orbit coupling takes the ground state's largest spin moment from 0.20 to 0.12 μB."]}, "run_times": {"this_property": ["HSE06 single point with band energies (11 atoms, 4×4×4 k-mesh, bands at 2 k-points, spin-polarised): 48 s on 16 vCPUs (Intel Xeon).", "HSE06 single point with band energies (11 atoms, 4×4×4 k-mesh, bands at 2 k-points, spin-polarised): 32 s on 32 vCPUs (Intel Xeon).", "PBEsol+U single point, 6 runs (11 atoms, 2×2×2 k-mesh, spin-polarised): 8 to 11 s each on 4 vCPUs (Intel Xeon), summing to 58 s.", "PBEsol+U search for the lowest filling of the orbitals (11 atoms, 2×2×2 k-mesh, spin-polarised, light settings): 14 s on 4 vCPUs (Intel Xeon).", "Together these used 35 vCPU-minutes."]}}